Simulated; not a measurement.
{"step": "SiH2Cl2* → SiHCl2* + H*", "covered_by": "CH2CHCH2*, 6 in the cell, or 5.2 a nm²", "face": "NiSi₂(111)", "about": "Part of a network of reactions for the thermal atomic layer deposition of NiSi2 on itself. The slab was cut from the crystal at rev-vdW-DF2's lattice (a = 5.437 Å), and is 10.9 Å thick, with its lowest 50% of atoms held and Si outermost. In rev-vdW-DF2 it had the lowest surface energy of 18 endings of 9 low-index faces that aren't polar, each in its smallest cell, at chemical potentials midway between those of the film's equilibria with its two neighbouring solids. In rev-vdW-DF2's tests of this slab with Cl, CO and an adatom, a finer k-mesh than the energies' moved an energy of adsorption by up to 0.02 eV (2.5%), a wider cell (where the site was the same) by 0.009 eV (1.1%), and more held layers by 0.01 eV (1.2%), where the percentages are of those energies' mean size.", "method": "Plane-wave PAW DFT in our DFT code. rev-vdW-DF2 made the structures and vibrations, from starts that learned potentials proposed, and r²SCAN+rVV10, optB88-vdW and RPBE are single points on those structures. optB88-vdW is close kin to rev-vdW-DF2, so their agreement shows little. RPBE has no dispersion, so it binds large fragments too weakly, to the slab and to each other. A star marks what is adsorbed. Energies are electronic, with no zero-point energy unless they say so. PET-MAD ran with D3 dispersion. The slab is Ni36Si72, with its lowest 54 atoms held, in a cell of 1.15 nm² by 30 Å, with a dipole correction. Its k-mesh is 2×2 shifted for structures and 3×3 shifted for energies, which are extrapolated from a Gaussian smearing of 0.2 eV. Each energy had a search for lower electronic states. rev-vdW-DF2's also tested for a magnet, and the other methods have spin only where it found one. In a bond or a structure the slab's atoms are marked (s) and the layer's (l), and z is from the slab's highest atom under the layer alone. Atoms count as bonded within 1.22 times the sum of their covalent radii plus 0.1 Å, and hollows of different stacking aren't told apart. Wavenumbers are with the slab held still, so by the reduced mass the stretch of a bond to one of its atoms is too low, by up to about half where that atom is much the lighter. The layer is held still too, so the stretch of a heavy atom's bond to one of its light atoms can be several times too low. The layer's copies are spectators, and whatever the equation names is added to them. Every structure has that same count, which stay whole on the slab but are arranged anew, and its energy is taken against the layer alone, as its own search arranged it, which needn't be the lowest way. What is added can squeeze the spectators into the rest of a small cell, which can cost more than on a wide face at this coverage. Only a metal atom that is added, bare or in a complex, may bond to spectators, and not if one of its ligands is their like. Any other bond to one counts as another species, and so as another step. Whether such a layer would form, or last at a process's temperature, isn't tested here. Each reactant and product is at its lowest found, in a cell of its own with the whole layer. But SiH2Cl2* was sought by landing the free molecule, so a lower form may lie behind a barrier. A path may pass through such a form, and the values still count from the given one.", "the_layer_alone_in_rev-vdW-DF2": {"copies_by_their_bonds": {"C to 1 Si": 4, "C to 1 Si (×3)": 2}, "it_rebuilds_the_face": "It moves atoms of the slab by up to about 0.9 Å."}, "search": "The learned potential PET-MAD began 18 scans and 40 guesses with the bonds half made, tried tops in 80 further arrangements of the spectators, and refined the lowest. DFT tried 2 of its lowest paths, and a lower one may exist. Moves between sites, of the spectators too, are taken to be faster than the step.", "known_errors": ["Against 15 barriers of small molecules on Ru, Rh, Ir and NiAl, derived from measurements (three are those of functionals that match molecular beams, one of them RPBE), the mean absolute error was 0.41 eV (46% of the mean size) in rev-vdW-DF2, 0.50 (55%) in r²SCAN+rVV10, 0.35 (39%) in optB88-vdW and 0.16 (18%) in RPBE. On average rev-vdW-DF2 put the 7 from the gas 0.56 eV (77%) too low, the 5 splittings on the surface 0.29 eV (31%) too low and the 3 recombinations 0.28 eV (22%) too high. In rev-vdW-DF2, 29 differences between them of over 0.2 eV (0.87 on average) were 58% off, and 86% had the right sign. So rev-vdW-DF2 missed our pass mark (0.2 eV and 25%, with differences under 50% off and 85% right in sign). RPBE met it. Trends between faces are barely tested. No measured case had a halogen, a precursor or a large ligand, or was on Mo or a silicide.", "That check is of clean faces. Among spectators only two values were checked, water's binding among O on Ru and CO's barrier to burning among O on Rh (with 0.44 of a layer, against the measured 0.5), and the mean absolute error was 0.18 eV (20% of the mean size) in rev-vdW-DF2, 0.33 (37%) in r²SCAN+rVV10, 0.18 (21%) in optB88-vdW and 0.27 (30%) in RPBE. These are too few for a pass.", "A lower arrangement may exist. A fragment that is no step's reactant has seldom had such a start.", "Of 161 random states and tops on covered faces, a search twice as long from another seed found one lower by over 0.1 eV for 29 (18%), by 1.12 eV at most, and only a higher one for 25. It found one for 1 of the 2 that had none.", "In 14 random cases with no spin in the narrower cells, VASP's r²SCAN+rVV10 gave the saddles' heights over their two ends within 0.008 eV of this program's on average (1.0% of their mean size), and 0.04 eV at worst."], "outcome": "The top is a saddle that was converged on DFT's forces, with a negative curvature along its mode. DFT relaxations from its two sides gave the structures before and after it. Those could stop at 0.05 eV/Å, so either may be a shelf and no true minimum.", "top_above_the_reactants_eV": {"covered": {"r²SCAN+rVV10": 1.72, "optB88-vdW": 1.96, "RPBE": 2.81}, "clean": {"rev-vdW-DF2": 0.5, "r²SCAN+rVV10": 0.56, "optB88-vdW": 0.54, "RPBE": 0.59}}, "top_above_the_free_molecule_eV": {"covered": {"r²SCAN+rVV10": 1.33, "optB88-vdW": 1.43, "RPBE": 2.98, "signs": "agree"}, "clean": {"rev-vdW-DF2": 0.14, "r²SCAN+rVV10": 0.19, "optB88-vdW": 0.1, "RPBE": 0.78}}, "top_above_the_products_eV": {"covered": {"r²SCAN+rVV10": 2.03, "optB88-vdW": 1.94, "RPBE": 1.9}, "clean": {"rev-vdW-DF2": 1.26, "r²SCAN+rVV10": 1.51, "optB88-vdW": 1.29, "RPBE": 1.22}}, "reaction_energy_eV": {"covered": {"rev-vdW-DF2": -0.05, "r²SCAN+rVV10": -0.31, "optB88-vdW": 0.01, "RPBE": 0.91, "range": "1.22 eV, 381% of their mean size (0.32 eV without RPBE)", "signs": "differ, but only by RPBE's"}, "clean": {"rev-vdW-DF2": -0.76, "r²SCAN+rVV10": -0.96, "optB88-vdW": -0.75, "RPBE": -0.63}}, "rise_of_the_top_from_the_clean_face_eV": {"r²SCAN+rVV10": 1.14, "optB88-vdW": 1.33, "RPBE": 2.2, "signs": "agree"}, "rates": {"about": "By transition-state theory, at kT/h over the highest in free energy of the top and the two sides, with no tunnelling, diffusion or count of equivalent paths. Where two fragments meet, a constant is per site, and is to be multiplied by both coverages. The adsorbate's atoms vibrate harmonically on a rigid slab, with imaginary modes and those under 50 cm⁻¹ raised to that, which understates the entropy of what is loosely bound. They leave out the layer's own vibrations and the entropy of its arrangements.", "°C": [200, 300, 400], "forward": {"rev-vdW-DF2_zero_point_change_to_the_top_eV": -0.09, "rev-vdW-DF2_prefactor_over_the_top_at_300_°C_per_s": "2.1e+11", "log10_rate_constant_per_s": {"rev-vdW-DF2": [-6.7, -3.5, -1.3], "r²SCAN+rVV10": [-6.1, -3.0, -0.9], "optB88-vdW": [-8.6, -5.1, -2.7], "RPBE": [-17.7, -12.6, -9.0], "range": [11.6, 9.6, 8.1], "range_without_RPBE": [2.5, 2.1, 1.8]}}, "backward": {"rev-vdW-DF2_zero_point_change_to_the_top_eV": -0.08, "rev-vdW-DF2_prefactor_over_the_top_at_300_°C_per_s": "6.4e+12", "log10_rate_constant_per_s": {"rev-vdW-DF2": [-5.9, -2.6, -0.2], "r²SCAN+rVV10": [-8.0, -4.4, -1.8], "optB88-vdW": [-7.1, -3.6, -1.1], "RPBE": [-6.6, -3.2, -0.8], "range": [2.1, 1.8, 1.6], "range_without_RPBE": [2.1, 1.8, 1.6]}}, "from_the_gas": {"about": "Of an ideal gas that is trapped at every collision, and then either leaves or takes this step, on 15 sites a nm². It assumes a free way to where the path begins, which may be a ready hole in the layer, so the real chance may be orders of magnitude lower.", "collisions_per_site_and_s_at_10_Pa": [8000.0, 7300.0, 6700.0], "log10_chance_per_collision_if_the_way_in_is_free": {"rev-vdW-DF2": [-19.0, -16.3, -14.4], "r²SCAN+rVV10": [-18.2, -15.7, -13.9], "optB88-vdW": [-19.4, -16.7, -14.7], "RPBE": [-35.9, -30.3, -26.3], "range": [17.7, 14.6, 12.4], "range_without_RPBE": [1.2, 1.0, 0.8]}}}, "in_rev-vdW-DF2": {"apart": {"SiH2Cl2*": "it lies clear of the slab", "SiHCl2*": "Si to 1 Si", "H*": "H to 1 Si"}, "along_the_path": {"before": {"eV_against_the_top_on_the_structures_mesh": -1.3, "parting_Si2–H3_Å": 1.48, "bonded": "it lies clear of the slab"}, "top": {"eV_against_the_top_on_the_structures_mesh": 0.0, "parting_Si2–H3_Å": 1.63, "bonded": "Si to 1 Si"}, "after": {"eV_against_the_top_on_the_structures_mesh": -0.54, "parting_Si2–H3_Å": 2.69, "bonded": "Si to 1 Si; H to 1 Ni and 1 Si"}}, "at_the_top": {"bonds_to_the_slab_Å": {"Si2–Si(s)": [2.65]}, "own_bonds_Å": {"Cl1–Si2": 2.16, "Si2–H3": 1.63, "Si2–H4": 1.48, "Si2–Cl5": 2.12}, "bader_charge_e": -0.33, "bader_charges_e": {"Cl1": -0.72, "Si2": 2.22, "H3": -0.48, "H4": -0.62, "Cl5": -0.72}, "work_function_eV": {"the_layer_alone": 3.99, "with_it": 4.58}, "wavenumbers_cm-1": "328i 59 79 103 129 174 206 252 381 447 704 769 838 1212 2195", "to_the_nearest_spectators_Å": ["H4–C(l) 2.36", "Si2–H(l) 2.45", "Cl5–H(l) 2.56"]}}, "notes": ["In RPBE the reactant lies above the free molecule at this structure, so barriers and rates from that state mean little there."], "notes_on_the_results": {"doubts": ["SiH2Cl2*, with the layer, moves an atom of the slab by about 0.92 Å, so it doesn't simply lie on the face as that was cut.", "SiHCl2*, with the layer, moves an atom of the slab by about 1.12 Å, so it doesn't simply lie on the face as that was cut.", "H*, with the layer, moves an atom of the slab by about 1.35 Å, so it doesn't simply lie on the face as that was cut.", "The top, with the layer, moves an atom of the slab by about 1.06 Å, so it doesn't simply lie on the face as that was cut."]}, "run_times": ["a search for a fragment's layers with the learned potential PET-MAD (196 atoms): 9,263 s on 16 vCPUs (AMD EPYC).", "anneals by molecular dynamics, and relaxations with a learned potential, and not DFT (156 atoms): 119 s on one shared H100.", "relaxations with a learned potential, and not DFT (156 atoms): 1 s on one shared H100.", "rev-vdW-DF2 relaxation of a slab in our DFT code, 5 runs (156 atoms): 159 to 547 s each on 16 vCPUs (AMD EPYC, Intel Xeon).", "rev-vdW-DF2 single point on a slab in our DFT code, with a search for lower electronic states, 3 runs (156 to 161 atoms): 41 to 595 s each on 16 vCPUs (AMD EPYC, Intel Xeon).", "a search for a fragment's poses with the learned potential PET-MAD (113 atoms): 754 s on 16 vCPUs (AMD EPYC).", "a search for a step's saddles with the learned potential PET-MAD, 2 runs (113 to 161 atoms): 2,100 to 3,677 s each on 16 vCPUs (AMD EPYC).", "a search for a fragment's poses among spectators with the learned potential PET-MAD (161 atoms): 2,588 s on 16 vCPUs (Intel Xeon).", "rev-vdW-DF2 search for a saddle and its ends in our DFT code, with the learned potential PET-MAD choosing the steps, 2 runs (161 atoms): 2,332 to 2,539 s each on 16 vCPUs (AMD EPYC, Intel Xeon).", "r²SCAN+rVV10 single point on a slab in our DFT code, with a search for lower electronic states, 2 runs (156 to 161 atoms): 301 to 508 s each on 16 vCPUs (AMD EPYC, Intel Xeon).", "optB88-vdW single point on a slab in our DFT code, with a search for lower electronic states, 2 runs (156 to 161 atoms): 101 to 256 s each on 16 vCPUs (AMD EPYC, Intel Xeon).", "RPBE single point on a slab in our DFT code, with a search for lower electronic states, 2 runs (156 to 161 atoms): 98 to 112 s each on 16 vCPUs (AMD EPYC, Intel Xeon).", "rev-vdW-DF2 relaxation of a held top in our DFT code, with the learned potential PET-MAD choosing the steps (161 atoms): 69 s on 16 vCPUs (AMD EPYC).", "rev-vdW-DF2 force constants of an adsorbate by finite differences in our DFT code (161 atoms): 882 s on 16 vCPUs (Intel Xeon)."]}